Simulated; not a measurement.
{"property": "capture of carriers at a defect's level", "host": "SiGe, ordered as zinc blende (the real alloy is random)", "formula": "SiGe", "space_group": "F-43m", "defect": "Ni on a site of Si", "symbol": "Ni_Si", "level": "(-1/-2)", "series": ["Capture at the levels of Ni_Si in SiGe, ordered as zinc blende (the real alloy is random)", "Capture at the (-1/-2) level of Ni_Si in SiGe, ordered as zinc blende (the real alloy is random), alone and with a neighbouring defect", "Capture at the (-1/-2) level of defects on a site of Si in SiGe, ordered as zinc blende (the real alloy is random)", "Capture at the (-1/-2) level of Ni on a group-IV site, in several hosts"], "method": "Every value is calculated by DFT, and not measured, in our plane-wave PAW DFT code. Each is under its method's name: the screened hybrid HSE06; DD-r²SCAN, which is r²SCAN with a share of 1/ε∞ = 0.081 of unscreened exact exchange; the middle-range hybrid HISS; or plain r²SCAN, whose gap is too narrow. The cell has 216 sites, on r²SCAN's lattice, with a shifted 2×2×2 k-mesh and smooth cutoffs centred on 360 eV (HSE06 and HISS) and 480 eV (DD-r²SCAN and r²SCAN). The defect's runs and the band edges take large frozen cores for Ge. Each charge's start came from a search of many sites, shapes and spins in r²SCAN and HSE06. HSE06 relaxed those starts. To find two states that a downhill path joins, one charge's structure is then given the other charge and relaxed. Each method relaxed both states at those spins, and followed each along the line through the minima, with closed shells kept unpolarised. Lower electronic states were searched for at both minima's structures, and not at the other points. The points take a looser SCF tolerance than the default, which moved a test's energy by under 0.2 meV. Where the carrier leaves its orbital on the defect, the difference of the two curves is extended as a straight line. Levels have Kumagai and Oba's correction (Phys. Rev. B 89, 195205), and count from that method's own band edges. Cross-sections follow Alkauskas, Yan and Van de Walle (Phys. Rev. B 90, 075202), on each method's anharmonic curves. All take HSE06's electron–phonon coupling with the bands within 26 meV of the edge, uncorrected for the cell's charge, and a point charge's Sommerfeld factor at HSE06's harmonic mean mass. That analysis is by our own code. There is no spin–orbit coupling, dispersion term, vibrational entropy or narrowing of the gap by vibrations.", "lab_check": {"result": "This kind missed most of the marks that were set before it was compared with measurements. Only its levels passed. The figures are HSE06's, mostly for Si, Ge and GaN, and no gate oxide or silicon nitride was checked.", "levels": "Passed in HSE06 and DD-r²SCAN, and missed in the other two. 55 of 57 were found, and missed by 0.13 eV on average (10% of the gap), and by up to 0.67. DD-r²SCAN's missed by 0.13, HISS's by 0.18 and r²SCAN's by 0.28. Differences within a host missed by 0.14 eV, which is 90% of their mean size, though those over 0.2 eV had the right sign in 93% of pairs. The only three in oxides (Ga₂O₃ and ZnO) were all about 0.4 eV too shallow (34 to 71% of their depth). HSE06's gaps of GaN and AlN are 8% too narrow, and the other hybrids' 5 to 16% too wide. Oxides' gaps may be further off.", "relaxation_energies": "Missed. 20 were too large by 0.17 eV on average (53% of the measured mean), as an offset and not a factor, and the other hybrids' were larger still. In GaN about 0.07 eV of that comes from how the measured ones are defined. Changes within a host were good to 28%, and those over 0.1 eV had the right sign in 96% of pairs. Ten phonon energies were 37% too low, largely as they leave out the ions beyond the cell.", "light": "Missed. All 16 energies were too low, by 0.45 eV on average (17%; DD-r²SCAN's missed by 12% and HISS's by 11%) and by up to 1.3 in ZnO, though changes over 0.2 eV within a host all had the right sign. Ten widths in GaN were within 11% on average, but their order was unreliable.", "cross_sections": "Missed badly. 30 of 44 got a value. The 16 that release under three times their relaxation energy were off by a median factor of 10, and by up to 10⁵. The other 14 were off by a median factor of about 6,000, and by up to 10¹⁰ or more, nearly all too low, as were all 7 at attractive centres.", "barriers": "Missed. The cross-sections' own had a value for only 11, which missed by 0.02 eV on average, or as much as their size. Of the 16 classical barriers on the curves, 8 were under 0.1 eV, and the rest were 0.12 to 2.3 eV. So a high barrier or a small cross-section here doesn't show that the real capture is slow."}, "known_error": "A random sample, of 69 levels of 25 defects, was repeated in HSE06 in a cell about twice as large, at one k-point. In gaps over 2 eV the levels moved by 0.3% of the gap on average, the relaxation energies by 1.5% of their mean and the barriers by 5% of theirs. In narrower gaps those were 1.3%, 7% and 27%, the last mostly in a few cases. Cross-sections typically moved under twofold, but at worst by over 10⁵ (in Ge). By the later, fuller set of those repeats, about one in nine distances between the minima, and one in seven Huang–Rhys factors, moved by 10% or more. Searching 26 crossings in all coordinates changed their barriers by about 20% of their mean, and lowered 5 by over 0.1 eV. In a small cell, VASP's HSE06 repeated 172 sums of the two relaxation energies to 0.3% of their mean in the wider gaps, and to 0.5% in the narrower. In one more it ended in another electronic state, and was 55% higher. A barrier that rests on an extended curve is rough. Searching 47 defects again, with three times the random moves, found a state that was over 0.1 eV lower at 5 of their 154 stable charges (3%), all in oxides.", "definitions": "Q is the mass-weighted distance along the straight line from the higher charge's minimum (x = 0) to the lower's (x = 1). A charge's relaxation energy is its energy at the other's structure above its own minimum. Its phonon energy is from the cell's curvature along Q about that minimum, and its Huang–Rhys factor counts the phonons in its relaxation. A barrier on the curves is the least classical energy at which the two states meet, with the carrier at its band's edge. Tunnelling or a crossing off the line can make a real activation energy far lower, and a repulsive centre's field adds to it. Marcus's is (released − λ)²/4λ, for the mean relaxation energy λ, where the two are within twofold. A capture is inverted if it releases more than the final charge's relaxation energy. Light's energies are vertical ones, between the level and that band's edge. They're given where they lie in the gap and both charges keep the carrier on the defect, and don't show that it glows. A width is at half height, for a Gaussian. It takes one vibration along the line for all those in the cell, and so is narrower than they would give wherever soft and stiff ones both take part. A cross-section is for direct capture by many phonons alone, into one final structure, and is the coefficient over √(3kT/m), with the density-of-states mass. It leaves out capture through excited or hydrogen-like states, other vibrations, Auger capture and light, so a real one can be far larger. The carrier is taken to be in its band, though many oxides trap holes by themselves. A host's atom between the sites, with an empty site beside it, has sometimes just swung aside by about 1 Å, with its bonds whole. A small v is a vacancy.", "notes_with_values_in_HSE06_unless_they_name_another_method": ["Some of these results are doubtful; see the notes after them."], "band_gap_eV": {"HSE06": 1.09, "DD-r²SCAN": 1.1, "HISS": 1.35, "r²SCAN": 0.77}, "level_above_valence_band_eV": {"HSE06": 0.67, "DD-r²SCAN": 0.69, "HISS": 0.73, "r²SCAN": 0.63}, "distance_between_the_minima_u½Å": {"HSE06": 2.23, "DD-r²SCAN": 2.0, "HISS": 2.37, "r²SCAN": 1.79}, "longest_move_of_an_atom_Å": {"HSE06": 0.09, "DD-r²SCAN": 0.08, "HISS": 0.1, "r²SCAN": 0.07}, "states": [{"charge": -1, "net_spin_μB": 1, "structure_in_HSE06": "One Ni lies on a 4-fold site of Si, with 4 Ge at 2.30 to 2.35 Å.", "relaxation_energy_eV": {"HSE06": 0.11, "DD-r²SCAN": 0.07, "HISS": 0.1, "r²SCAN": 0.06}, "phonon_energy_meV": {"HSE06": 14, "DD-r²SCAN": 14, "HISS": 14, "r²SCAN": 14}, "Huang_Rhys_factor": {"HSE06": 7.7, "DD-r²SCAN": 4.8, "HISS": 7.2, "r²SCAN": 4.2}}, {"charge": -2, "net_spin_μB": 2, "structure_in_HSE06": "One Ni lies on a 4-fold site of Si, with 4 Ge at 2.32 to 2.34 Å.", "relaxation_energy_eV": {"HSE06": 0.11, "DD-r²SCAN": 0.1, "HISS": 0.13, "r²SCAN": 0.08}, "phonon_energy_meV": {"HSE06": 13, "DD-r²SCAN": 14, "HISS": 14, "r²SCAN": 14}, "Huang_Rhys_factor": {"HSE06": 8.2, "DD-r²SCAN": 6.8, "HISS": 9.5, "r²SCAN": 5.5}}], "electron_capture": {"reaction": "Ni_Si(-1) + e⁻ → Ni_Si(-2)", "centre": "repulsive", "energy_released_eV": {"HSE06": 0.42, "DD-r²SCAN": 0.41, "HISS": 0.62, "r²SCAN": 0.15}, "barrier_on_the_curves_eV": {"HSE06": 0.27, "DD-r²SCAN": 0.27, "HISS": 0.64, "r²SCAN": 0.01}, "Marcus's_barrier_eV": {"HSE06": 0.23, "DD-r²SCAN": 0.31, "HISS": 0.53, "r²SCAN": 0.02}, "emitted_light_eV": {"HSE06": 0.31, "DD-r²SCAN": 0.31, "HISS": 0.49, "r²SCAN": 0.07}, "its_width_at_0_K_eV": {"HSE06": 0.09, "DD-r²SCAN": 0.09, "HISS": 0.1}, "absorbed_light_that_frees_the_carrier_eV": {"HSE06": 0.53, "DD-r²SCAN": 0.48, "HISS": 0.72, "r²SCAN": 0.21}, "doubts_on_the_cross_section": "In HSE06 the capture releases over three times its relaxation energy, where one vibration gives far too little, and other routes usually take over.", "direct_multiphonon_cross_section_at_300_K_cm²": {"HSE06": 5.9e-20, "DD-r²SCAN": 5.2e-20, "HISS": 4.6e-24, "r²SCAN": 5.8e-17}, "its_range_among_the_hybrids_in_decades": 4.1, "in_HSE06": {"coupling_eV_per_u½Å": 0.0052, "coupling_taken_at": "Ni_Si(-2)", "Sommerfeld_factor_at_300_K": 0.045, "coefficient_at_300_K_cm³_per_s": 1.2e-12, "cross_section_cm²": {"150 K": 2.1e-22, "450 K": 8.7e-19}, "its_activation_energy_near_300_K_eV": 0.19}}, "hole_capture": {"reaction": "Ni_Si(-2) + h⁺ → Ni_Si(-1)", "centre": "attractive", "energy_released_eV": {"HSE06": 0.67, "DD-r²SCAN": 0.69, "HISS": 0.73, "r²SCAN": 0.63}, "barrier_rests_on_an_extended_curve_in": "HSE06 and HISS", "barrier_on_the_curves_eV": {"HSE06": 0.68, "DD-r²SCAN": "not found, as the level stops moving", "HISS": 0.7, "r²SCAN": "not found, as the level stops moving"}, "Marcus's_barrier_eV": {"HSE06": 0.73, "DD-r²SCAN": 1.1, "HISS": 0.81, "r²SCAN": 1.11}, "emitted_light_eV": {"HSE06": 0.56, "DD-r²SCAN": 0.62, "HISS": 0.63, "r²SCAN": 0.57}, "its_width_at_0_K_eV": {"HSE06": 0.08}, "absorbed_light_that_frees_the_carrier_eV": {"HSE06": 0.78, "DD-r²SCAN": 0.79, "HISS": 0.86, "r²SCAN": 0.7}, "doubts_on_the_cross_section": "In HSE06 the capture releases over three times its relaxation energy, where one vibration gives far too little, and other routes usually take over. An attractive centre often captures much faster through its hydrogen-like states.", "direct_multiphonon_cross_section_at_300_K_cm²": {"HSE06": 3e-22, "HISS": 2.6e-22}, "its_range_among_the_hybrids_in_decades": 0.1, "in_HSE06": {"coupling_eV_per_u½Å": 0.02, "coupling_taken_at": "Ni_Si(-1)", "Sommerfeld_factor_at_300_K": 11.0, "coefficient_at_300_K_cm³_per_s": 5.1e-15, "cross_section_cm²": {"150 K": "under 1e-24", "450 K": 1.4e-19}, "its_activation_energy_near_300_K_eV": 0.45}}, "agreement_between_methods": {"the_level_lies": {"in the gap's upper half": "HSE06, DD-r²SCAN, HISS and r²SCAN"}, "the_lower_barrier_on_the_curves_is": {"the electron's": "HSE06 and HISS"}, "the_electron's_capture_is": {"inverted": "HSE06, DD-r²SCAN, HISS and r²SCAN"}, "the_hole's_capture_is": {"inverted": "HSE06, DD-r²SCAN, HISS and r²SCAN"}, "range_of_λ_among_the_hybrids_as_percent_of_its_mean": 32}, "atoms_in_HSE06": {"orbital_that_takes_the_carrier": "By Löwdin's projections at x = 0.5 and one k-point, which can make like atoms differ, it has 16% on Ge4 (mostly p), 10% on Ge2 (mostly p), 10% on Ge1 (mostly p), 10% on Ni1 (mostly d) and 6% on Ge3 (mostly p), and 12% on the half of the atoms that is furthest from the defect.", "bonds_and_near_distances_that_change_most_Å_from_-1_to_-2": ["Si2–Ge1 2.424 → 2.396", "Si3–Ge1 2.424 → 2.396", "Ge2–Si1 2.424 → 2.397", "Ge2–Si4 2.424 → 2.397", "Ge4–Si6 2.427 → 2.405", "Ge4–Si5 2.427 → 2.405"], "columns": "atom | place at x = 0, in Å from the defect's middle | move to x = 1, in Å | moments at x = 0 and 1, in μB", "nearest_atoms": ["Ni1 | 0.00 0.00 0.00 | 0.00 0.04 0.00 | 0.89 1.26", "Ge1 | -1.46 -1.01 -1.46 | 0.03 -0.08 0.03 | -0.01 0.05", "Ge2 | 1.46 -1.01 1.46 | -0.03 -0.08 -0.03 | -0.01 0.05", "Ge3 | -1.32 1.43 1.32 | 0.04 0.08 -0.03 | 0.02 0.07", "Ge4 | 1.32 1.43 -1.32 | -0.03 0.08 0.03 | 0.02 0.07", "Si1 | 0.04 -2.49 2.75 | 0.01 -0.04 0.01 | 0.01 0.03", "Si2 | -2.75 -2.49 -0.04 | -0.01 -0.04 -0.01 | 0.01 0.03", "Si3 | -0.04 -2.49 -2.75 | -0.01 -0.04 -0.01 | 0.01 0.03", "Si4 | 2.75 -2.49 0.04 | 0.01 -0.04 0.01 | 0.01 0.03", "Si5 | 0.02 2.92 -2.73 | 0.01 0.04 -0.01 | 0.00 0.02", "Si6 | 2.73 2.92 -0.02 | 0.01 0.04 -0.01 | 0.00 0.01"]}, "curves_in_HSE06": {"columns": "x | Q in u½Å | the cell's energy in eV above its own minimum, of Ni_Si(-1) | of Ni_Si(-2). Brackets mark a point that the curve leaves out, as one charge's electrons are changing their state there or before it, and a dash one that wasn't obtained.", "points": ["-4.57 | -10.20 | 2.597 | (3.377)", "-3.37 | -7.52 | 1.401 | 2.113", "-2.23 | -4.98 | 0.607 | 1.163", "-1.12 | -2.50 | 0.149 | 0.498", "0.00 | 0.00 | 0.000 | 0.109", "0.25 | 0.56 | 0.007 | 0.061", "0.50 | 1.12 | 0.028 | 0.027", "0.75 | 1.67 | 0.061 | 0.007", "1.00 | 2.23 | 0.107 | 0.000", "2.14 | 4.77 | (0.283) | 0.136", "3.39 | 7.58 | – | 0.519", "5.19 | 11.58 | – | 1.630", "6.18 | 13.78 | – | 2.597"]}, "host_crystal": {"primitive_cell_Å": ["2.7734 -2.7734 0.0000", "-2.7734 0.0000 -2.7734", "2.7734 2.7734 0.0000"], "supercell_matrix": [[3, 6, 3], [3, 0, 3], [3, 0, -3]], "nearest_image_Å": 16.6, "means_over_directions_in_HSE06": {"optical_permittivity": 12.37, "static_permittivity": 12.4}, "masses_of_one_band_and_valley_in_HSE06": {"electron": {"density_of_states": 0.33, "harmonic_mean": 0.26}, "hole": {"density_of_states": 0.46, "harmonic_mean": 0.16}}}, "notes_on_the_results": {"notes_with_values_in_HSE06_unless_they_name_another_method": ["The search's lowest Ni_Si(-1) in HSE06 had three unpaired electrons. A distorted one with a single unpaired electron was chosen by hand instead, as the likelier real state.", "In DD-r²SCAN and r²SCAN the level stops moving along the line before it reaches the valence band. An excited state, which an extended curve may follow, or other motions could still take it there, so this doesn't show that holes are captured slowly.", "In DD-r²SCAN, HISS and r²SCAN the carrier changes its orbital on the defect between the minima. The curves keep to one orbital, so barriers beyond that change are less sure."]}, "run_times": ["HSE06 relaxation and search for lower electronic states in our DFT code, 2 runs (216 atoms): 60 to 88 s each on one H100.", "HSE06 relaxation and search for lower electronic states in our DFT code (216 atoms): 49 s on one H200.", "HSE06 in our DFT code: both charges' relaxations, the points of both curves, and the searches for lower electronic states (216 atoms): 575 s on one H200.", "HSE06 relaxation of the perfect supercell, and band edges in the primitive cell, in our DFT code (216 atoms): 20 s on one H200.", "HSE06 electron–phonon couplings with the band edges in our DFT code (216 atoms): 458 s on one H200.", "DD-r²SCAN in our DFT code: both charges' relaxations, the points of both curves, and the searches for lower electronic states (216 atoms): 1,224 s on one H100.", "DD-r²SCAN relaxation of the perfect supercell, and band edges in the primitive cell, in our DFT code (216 atoms): 28 s on one H100.", "HISS in our DFT code: both charges' relaxations, the points of both curves, and the searches for lower electronic states (216 atoms): 644 s on one H200.", "HISS relaxation of the perfect supercell, and band edges in the primitive cell, in our DFT code (216 atoms): 24 s on one H200.", "r²SCAN in our DFT code: both charges' relaxations, the points of both curves, and the searches for lower electronic states (216 atoms): 5,069 s on 32 vCPUs (AMD EPYC).", "r²SCAN relaxation of the perfect supercell, and band edges in the primitive cell, in our DFT code (216 atoms): 160 s on 32 vCPUs (Intel Xeon)."]}